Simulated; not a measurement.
{"formula": "In3AlAs4", "space_group": "P-43m", "property": "point defect", "of": {"defect": "Sn on In's site"}, "method": {"name": "HSE06 supercell at one k-point, with the atoms relaxed from where r²SCAN+rVV10 left them after a search in PBEsol, and corrected for its size, with r²SCAN+rVV10's changes of energy in a larger supercell of 96 atoms", "program": "VASP 6.6.1, with our DFT code for the band gap and the permittivities, and pydefect 0.10.1 for the correction", "known_error": "Twenty donors' levels were 0.13 eV from measured ones on average, but the eight deeper than 0.1 eV were 0.3 off and the worst 1.2; those tests had no larger supercell and no relaxation in the hybrid."}, "notes": ["Charges from +1 to −1 were calculated, in a supercell of 48 atoms whose images lie 10.3 Å apart. There, at one mean-value k-point, away from Γ, VASP relaxed ten defect structures with PBEsol, and then, with r²SCAN+rVV10, the best at each charge that the defect held. A relaxation stops, often at its first step in the second functional, once it is predicted to gain under 4 meV more in the first or 8 meV in the second, and that gain is counted. One that runs out of steps may have up to 50 meV left. The size correction (after Kumagai and Oba) uses a static permittivity of 13.6.", "A DX centre isn't ruled out, since the search has missed that deep state of charge −1 in other such donors. Only the nearest neighbours are listed, so longer bonds may be left out.", "A shallow level's depth isn't the hybrid's own, since the model takes its mass and permittivity from the study in r²SCAN."], "caution": "The crystal's structure or ground state is in some doubt; see the notes after the results.", "values": {"host_band_gap_eV": 1.03, "stable_charges": [1, 0], "further_charges_may_be_stable": true, "transition_levels": [{"charges": "+1/0", "above_valence_band_eV": 1.03, "below_conduction_band_eV": 0.0, "kind": "shallow donor"}]}, "structure": {"cell": {"a": 5.972}, "sites": [["In", "3c", 0, 0.5, 0.5], ["Al", "1a", 0, 0, 0], ["As", "4e", 0.2391, 0.2391, 0.2391]], "relaxed_in": "r²SCAN+rVV10", "starting_structure": "an ordered model of a disordered alloy, made by putting other elements into a structure from the Materials Project or the Crystallography Open Database and relaxing it with the learned potential PET-OMat"}, "ground_state": {"method": "r²SCAN+rVV10", "program": "our DFT code", "energy_above_hull_meV_per_atom": 8, "magnetic_order": "none"}, "notes_on_the_results": {"notes": ["VASP then relaxed the perfect cell and three of the defect's structures in HSE06, on the same lattice but without dispersion forces. The perfect cell's atoms hardly moved. The valence-band top is the perfect cell's highest level, moved by r²SCAN's step from its k-point to the true top, and the gap of 1.0 eV is HSE06's by our DFT code.", "With r²SCAN+rVV10, VASP also relaxed the states that are stable or nearly so in a larger supercell, of 96 atoms whose images lie 14.6 Å apart, and corrected them likewise. That changed their energies by +0.01 eV at +1. HSE06 wasn't run in that cell, and its energies at those charges are given the same changes.", "As the Fermi level rises through the gap, the defect's charge goes from +1 to 0. (+1/0) is shallow: no deeper state of its electron was found, and a hydrogen-like model with a calculated band mass of 0.076 free-electron masses binds it by under 0.01 eV. No negative state was found to be stable in the gap.", "Counting from the valence-band top, the study from r²SCAN+rVV10's energies, in the same gap, has (+1/0) shallow, under 0.01 eV from the conduction-band bottom by a hydrogen-like model.", "At a charge of +1, it has 4 As at 2.62 Å, where In had 4 As at 2.63 Å.", "The defect's own relaxation in HSE06 gained 0.00 eV at +1, 0.01 eV at 0 and 0.01 eV at −1.", "The remaining notes are on the crystal's structure and ground state.", "At its size, the gap in r²SCAN+rVV10 is typically 20 to 40% too narrow, by our tests, and can be under half the real one."]}, "run_times": {"this_property": ["Our DFT code, r²SCAN single point, 2 runs (8 atoms): 5 s (54 k-points) and 7 s (256 k-points) on 4 vCPUs (AMD EPYC).", "Our DFT code, r²SCAN single point with band energies, 3 runs (8 atoms): from 3 s (5×5×5 k-mesh, bands at 4 k-points) to 12 s (108 k-points, bands at 51 k-points) on 4 vCPUs (AMD EPYC), summing to 20 s.", "Our DFT code, HSE06 single point (8 atoms, 5×5×5 k-mesh): 27 s on 16 vCPUs (AMD EPYC).", "Our DFT code, r²SCAN DFPT Γ-point phonons, permittivity and Born charges with their ground state (8 atoms, 256 k-points, 256-point k-mesh for the density and further k-points of its own for the field's response): 51 s on 16 vCPUs (AMD EPYC).", "pydefect, finite-size charge corrections, 12 runs: 2 to 3 s each on 4 vCPUs (AMD EPYC), summing to 25 s.", "Its runs, timed or not, include those on the perfect crystal, and the semilocal search for the defect's structures."]}}